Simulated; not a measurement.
{"formula": "Y3Au3Ga8", "space_group": "C2/m", "property": "plasma frequency and Fermi velocity", "method": {"name": "r²SCAN", "program": "The DFT code and BoltzTraP2 26.3.1", "known_error": "In our tests on 28 metals, its plasma frequencies missed the measured ones by 13% in the median and were mostly too high, most of all in the magnets Fe and FeSn, at 1.7 and 2.6 times the measured."}, "notes": ["BoltzTraP2 interpolated the bands from 4730 irreducible k-points. The sums over the Fermi surface are at 300 K, without spin–orbit coupling. The plasma frequency is Drude's, unscreened. All electrons are taken to have one mean free path λ, which isn't calculated. Correlations that make electrons heavier are left out."], "structure": {"cell": {"a": 15.774, "b": 4.311, "c": 9.812, "beta": 127.21}, "sites": [["Y", "2a", 0, 0, 0], ["Y", "4i", 0.3072, 0, 0.317], ["Au", "2c", 0, 0, 0.5], ["Au", "4i", 0.3491, 0, 0.711], ["Ga", "4i", 0.145, 0, 0.4276], ["Ga", "4i", 0.1487, 0, 0.8745], ["Ga", "4i", 0.3394, 0, 0.9596], ["Ga", "4i", 0.4905, 0, 0.2956]], "relaxed_in": "r²SCAN", "starting_structure": "a calculated one from the Alexandria database"}, "values": {"plasma_frequency_eV": 3.58, "rms_fermi_velocity_1e5_m_per_s": 4.91, "resistivity_times_mean_free_path_1e-16_ohm_m2": 20.6, "lowest_plasma_frequency_eV": 2.8, "highest_plasma_frequency_eV": 4.24, "resistivity_times_mean_free_path_along_best_axis_1e-16_ohm_m2": 15.1, "resistivity_times_mean_free_path_along_worst_axis_1e-16_ohm_m2": 31.7}, "ground_state": {"method": "r²SCAN", "program": "dft", "energy_above_hull_meV_per_atom": 33, "magnetic_order": "none"}, "notes_on_the_results": {"notes": ["The plasma frequency is 4.24 eV along b, 3.55 at 6° from c and 2.80 at 6° from the normal to the bc plane, with a root mean square of 3.58. On their own k-mesh, these sums have 0.39 states per eV and atom at the Fermi level.", "The resistivity times λ is 15.1 × 10⁻¹⁶ Ω m² along b, 20.7 at 2° from c and 31.7 at 2° from the normal to the bc plane, with a harmonic mean of 20.6."]}, "run_times": {"this_property": ["r²SCAN single point with band energies, 13 runs (14 atoms, 160 k-points): from 15 s (bands at 85 k-points) to 55 s (bands at 1,183 k-points) on 16 vCPUs (AMD EPYC), summing to 8.2 min.", "BoltzTraP2, band interpolation and Boltzmann transport, 4 runs (14 atoms, 7 bands): from 3 s (85 irreducible k-points) to 12 s (1,662 irreducible k-points) on 4 vCPUs (Intel Xeon), summing to 25 s.", "BoltzTraP2, band interpolation and Boltzmann transport (14 atoms, 7 bands, 4,730 irreducible k-points): 53 s on 32 vCPUs (Intel Xeon).", "Together these used 2.7 vCPU-hours."]}}